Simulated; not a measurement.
{"formula": "Sr3AsN", "space_group": "Pnma", "property": "band gap", "method": {"name": "HSE06, without phonons or spin–orbit coupling, but for the values that name the coupling", "program": "our DFT code", "known_error": "In our tests on 150 semiconductors to which it gave 1 to 4 eV, HSE06 missed the measured gap by 0.3 eV on average, and was up to about 1 eV too narrow in ionic ones."}, "structure": {"cell": {"a": 7.204, "b": 10.139, "c": 7.126}, "sites": [["Sr", "4c", 0.0159, 0.25, 0.0636], ["Sr", "8d", 0.21, 0.0336, 0.7096], ["As", "4c", 0.4642, 0.25, 0.9929], ["N", "4a", 0, 0, 0]], "relaxed_in": "r²SCAN+rVV10", "starting_structure": "a calculated one from the Open Quantum Materials Database"}, "values": {"band_gap_eV": 1.6, "gap_type": "direct", "valence_top_at": "Γ", "conduction_bottom_at": "Γ", "least_direct_gap_eV": 1.6, "band_gap_with_spin_orbit_eV": 1.6}, "ground_state": {"method": "r²SCAN+rVV10", "program": "our DFT code", "energy_above_hull_meV_per_atom": 0, "band_gap_eV": 1.1, "magnetic_order": "none"}, "notes_on_the_results": {"notes": ["Spin–orbit coupling doesn't change the gap in r²SCAN on this structure, and so is taken not to change HSE06's.", "The remaining notes are on the crystal's structure and ground state.", "An estimate puts this formula's other structure higher. It rests on a stored DFT result in VASP's r²SCAN+rVV10, shifted by a fit to the scale of our DFT code's r²SCAN+rVV10. Only the shift depends on a structure that a learned potential relaxed."]}, "run_times": {"this_property": ["Our DFT code, HSE06 single point (20 atoms, 32 k-points): 24 s on 32 vCPUs (AMD EPYC).", "Our DFT code, r²SCAN single point (20 atoms, 24 k-points): 16 s on 4 vCPUs (AMD EPYC).", "Our DFT code, r²SCAN single point (20 atoms, 90 k-points): 12 s on 16 vCPUs (AMD EPYC).", "Our DFT code, r²SCAN single point with band energies (20 atoms, 24 k-points, bands at 42 k-points): 12 s on 16 vCPUs (AMD EPYC).", "Our DFT code, r²SCAN single point with band energies (20 atoms, 24 k-points, bands at 4 k-points): 18 s on 4 vCPUs (AMD EPYC).", "Our DFT code, r²SCAN+SOC single point with band energies (20 atoms, 24 k-points, with a search for the band edges over many further k-points): 31 s on 16 vCPUs (AMD EPYC).", "Together these used 30 vCPU-minutes.", "Of these, the runs added for a study of the band edges with spin–orbit coupling (methods run: r²SCAN, r²SCAN+SOC) used 17 vCPU-minutes.", "A calculation may also rest on runs that weren't added for it."]}}